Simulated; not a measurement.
{"formula": "Eu3GeO5", "space_group": "Cmc2_1", "property": "relaxed structure and formation energy", "method": {"name": "r²SCAN", "program": "dft", "known_error": "On oxides and halides in our tests, it missed measured formation enthalpies by 0.07 eV per atom and volumes by 1% on average. Its competing phases and elements may have used any of our builds. Put on one zero, their energies agreed within 0.13 meV per atom in nine of ten, but about one magnetic run in fifty ended in another state."}, "notes": ["The hull is built from a list of measured and predicted phases of these elements, in the same method. Most of those were relaxed by a learned potential and then loosely by DFT, which in a few left the potential's cell as it was.", "A label such as Eu1 counts that element's sites, in the structure's order.", "r²SCAN can make the volume of a compound of divalent Eu 5% too small.", "r²SCAN can choose the wrong magnetic order in a metal."], "caution": "Some of these results are doubtful; see the notes after them.", "structure": {"cell": {"a": 7.377, "b": 7.079, "c": 10.273}, "sites": [["Eu", "4a", 0, 0.0158, 0], ["Eu", "8b", 0.2405, 0.2703, 0.2445], ["Ge", "4a", 0, 0.4718, 0.4814], ["O", "4a", 0, 0.0002, 0.2556], ["O", "4a", 0, 0.3401, 0.0885], ["O", "4a", 0, 0.4561, 0.8165], ["O", "8b", 0.1896, 0.3207, 0.5005]], "relaxed_in": "r²SCAN", "before_relaxation": {"source": "a calculated one from the Open Quantum Materials Database", "space_group": "P2_1", "cell": {"a": 4.934, "b": 9.999, "c": 5.01, "beta": 92.43}, "sites": [["Eu", "2a", 0.0122, 0, 0.0313], ["Eu", "2a", 0.4658, 0.496, 0.4888], ["Eu", "2a", 0.4819, 0.2536, 0.9814], ["Ge", "2a", 0.0287, 0.7336, 0.5247], ["O", "2a", 0.0124, 0.2533, 0.127], ["O", "2a", 0.0486, 0.0644, 0.5533], ["O", "2a", 0.1568, 0.3456, 0.6701], ["O", "2a", 0.385, 0.7499, 0.4921], ["O", "2a", 0.4972, 0.5095, 0.9997]]}}, "values": {"formation_energy_eV_per_atom": -2.725, "energy_above_hull_meV_per_atom": 142, "cohesive_energy_eV_per_atom": 5.46, "band_gap_eV": 0.0, "states_at_fermi_level_per_eV_per_atom": 0.07, "unenhanced_sommerfeld_coefficient_mJ_per_K2_per_mol_of_atoms": 0.15, "density_g_per_cm3": 7.53, "volume_Å3_per_atom": 14.9, "magnetic_order": "ferromagnetic", "kind_of_order_is_decided_in_this_method": true, "net_moment_μB_per_formula_unit": 21.0, "dimensions_of_bonding": 3, "is_polar": true, "nearest_neighbours_Å": {"Ge–O": 1.73, "Eu–O": 2.44}, "neighbours": {"Eu1 and Eu2": "7 O at 2.44 to 2.76 Å", "Ge": "4 O (1 at 1.73 and 3 at 1.77 Å) [GeO₄ tetrahedron, angles 104 to 113°]", "O1": "6 Eu at 2.51 to 2.63 Å", "O2": "1 Ge at 1.73 Å and 3 Eu (2 at 2.44 and 1 at 2.47 Å)", "O3 and O4": "1 Ge at 1.77 Å and 4 Eu at 2.57 to 2.76 Å"}, "shortest_distances_of_other_pairs_Å": {"Eu–Ge": 3.33, "Eu–Eu": 3.54}, "lowest_mixture_of_other_formulas": [{"formula": "Eu3GeO6", "space_group": "Cmc2_1", "share_of_atoms": 0.667, "formation_energy_eV_per_atom": -2.935, "structure_is_by_analogy": true}, {"formula": "Eu6O7", "space_group": "C2/m", "share_of_atoms": 0.289, "formation_energy_eV_per_atom": -3.15, "structure_is_from": "our own calculations"}, {"formula": "Ge", "share_of_atoms": 0.044}], "energy_above_that_mixture_meV_per_atom": 142}, "notes_on_the_results": {"notes": ["DFT reaches this structure both by itself and after a learned potential has taken the relaxation's first steps. No distortion of lower symmetry was looked for, except any that an order of spins or orbitals brings, so the crystal may be unstable against one.", "The states at the Fermi level are averaged over about 0.1 eV. Its bands overlap so little that this average may be what gives it most of them, so they and the Sommerfeld coefficient are only rough.", "The crystal's relaxation began in space group P2_1 with 18 atoms in the primitive cell, and ended within 0.03 Å of the higher symmetry of space group Cmc2_1.", "Through its 7 O, each Eu shares faces with 2 Eu, edges with 6 Eu and 1 Ge, and corners with 6 Eu and 3 Ge. Through its 4 O, Ge shares edges with 3 Eu, and corners with 9 Eu.", "The formation energy is relative to distorted bcc Eu (antiferromagnetic in r²SCAN), diamond Ge and O₂ molecules.", "Another structure of this formula, one built by analogy with a form of Ba₃GeO₅, in space group P4/nmm, lies 3 meV per atom below the crystal, which counts as a tie, and its volume is about 10% larger.", "Going by its formulas, the lowest mixture of competing phases holds more trivalent Eu than the crystal does. r²SCAN binds that ion too weakly, and so puts the crystal too low against that mixture.", "Any gap is under 0.05 eV, as the valence and conduction bands touch or nearly do. They are at most 0.03 eV apart. r²SCAN puts europium's filled 4f states too high, which often closes a gap, and then makes its magnetic order unreliable. In that functional the crystal's electrons nearly fill whole bands, so the real one may well be a semiconductor."]}, "run_times": {"relaxation_and_ground_state": ["The learned potential PET-OMat, first guess at the structure, which DFT may not use (18 atoms): 11 s on 4 vCPUs (Intel Xeon).", "r²SCAN single point, 4 runs (18 atoms, spin-polarised): from 34 s (64 k-points, light settings) to 60 s (48 k-points) on 4 vCPUs (Intel Xeon), summing to 3.1 min.", "r²SCAN single point, 13 runs (spin-polarised): from 14 s (18 atoms, 64 k-points, light settings) to 67 s (18 atoms, 384 k-points) on 16 vCPUs, summing to 6.8 min.", "r²SCAN relaxation, 6 runs (spin-polarised): from 33 s (18 atoms, 64 k-points, 5 steps) to 5.8 min (72 atoms, 16 k-points, 6 steps) on 16 vCPUs (Intel Xeon), summing to 13 min.", "r²SCAN relaxation (72 atoms, 96 k-points, spin-polarised, 2 steps): 6.6 min on 32 vCPUs (Intel Xeon).", "r²SCAN single point with band energies, 2 runs (18 atoms, 384 k-points, spin-polarised): 73 s (bands at 11 k-points) and 2.1 min (bands at 158 k-points) on 16 vCPUs (Intel Xeon).", "Together these used 10 vCPU-hours."]}}